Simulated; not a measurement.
{"material": "amorphous Al₀.₇Sc₀.₃O₁.₅ on monolayer MoTe₂", "family": "amorphous insulators on monolayer channels", "design": {"channel": "MoTe2", "host": "Al", "guest": "Sc", "share": 0.3, "nitrogen": 0}, "what": "one periodic stack of amorphous Al₀.₇Sc₀.₃O₁.₅ and monolayer MoTe₂, with two interfaces", "formula": "Al45Mo12Sc19H8O100Te24", "method": "A stack is periodic, with one perfect trigonal prismatic sheet of 12 formula units between the two faces of a film of the insulator. The film was melted and quenched alone by the learned potential PET-MAD, with every mass set to 25 u, and four hydrogens on each face, which extra anions balance (two H₂O in an oxide). Restraints kept it within 21 Å, the anions apart, and each hydrogen on an anion near its face. That potential, with D3's dispersion, laid the sheet on the film and set the stack's height. Then r²SCAN+rVV10 relaxed its atoms for up to about eight steps at Γ, and r²SCAN at one other k-point lined up the sheet and the film's middle by the potentials at their atoms. The insulator's edges are medians over 6 cells of the glass alone, which PET-MAD quenched and r²SCAN relaxed. They are from PBE0 with 1/ε∞ of exact exchange, in one snapshot of PET-MAD's zero-point and 300 K vibrations. The sheet is cut from the 2H crystal, as r²SCAN+rVV10 relaxes that. Its edges are the free sheet's in HSE06, each moved as spin–orbit coupling moves r²SCAN's. The code is our DFT code, but for the crystal, the spin–orbit shifts and the glass's ε∞, which are VASP's.", "check_against_measurements": {"summary": "This method failed its check, against 20 barriers for holes by photoemission on MoS₂ and WS₂ of one or more layers. A change of insulator was 1.31 eV off (root mean square), where 0.5 was allowed and predicting no change gives 1.28. The values were 1.0 eV off, and the worst, one each of TiO₂ and ZnO, 2.5 eV. Three changes of channel on silica were 0.95 eV off, against 0.57. Six conduction edges by internal photoemission were from 0.4 eV too low to 1.4 eV too high. These figures are from before hydrogen was tethered to the anions in the melt. The channel's gap, which the barrier for electrons subtracts, is unchecked, as are the density, the permittivity and the bonds.", "properties": {}}, "caveats": ["The barriers rest on the dipoles of the film's faces, which the potential and the assumed amount of hydrogen set, and the standard errors leave that out. The potential feels no long-range field, and nothing keeps a film unpolarised. So a stack's barriers are for the film's middle, between faces whose own can differ by 2 eV. An insulator that is grown on a sheet may meet it quite differently, and its screening of the sheet's gap isn't included.", "A stack has a gap if r²SCAN gives it over 0.3 eV at its one k-point. The others are averaged in, and the mean is unsound if they are the majority.", "By our own rule, a cell is partly crystallised if its cations' strongest Bragg peak is over half a perfect crystal's. Glassy ones have 0.15 to 0.4 of it, and some lie between.", "The hybrid's gaps of these glasses can miss those of real films by about 2 eV either way. Silica's is 9.9 eV against a measured 8.9 (Afanas'ev and Stesmans, 2000).", "The quick quench leaves defects in some films, such as molecules of water, or silicon with under four anions."], "this_stack": {"electron_barrier_ev": 1.702, "hole_barrier_ev": 3.703, "r2scan_gap_at_one_k_point_ev": 1.529}, "mean_of_all_stacks": {"electron_barrier_ev": 1.855, "hole_barrier_ev": 3.55, "percent_with_a_gap": 100.0}, "partly_crystallised": false, "strongest_bragg_peak_of_the_cations": 0.162, "closest_pair_across_without_hydrogen": {"atoms": "Te–O", "angstrom": 3.11}, "hydrogens_on_no_anion": 0, "quench_ps": 14.4, "structure_from_learned_potential": {"lattice_angstrom": [[12.271, 0.0, 0.0], [-6.135, 10.627, 0.0], [0.0, 0.0, 27.156]], "sites_fractional": [["Mo", 0.1524, 0.6422, 0.0705], ["Te", 0.8186, 0.3084, 0.0044], ["Te", 0.8189, 0.3061, 0.1357], ["Mo", 0.319, 0.9753, 0.0709], ["Te", 0.985, 0.641, 0.0044], ["Te", 0.9859, 0.6427, 0.1364], ["Mo", 0.1517, 0.1414, 0.0708], ["Te", 0.8183, 0.8073, 0.0042], ["Te", 0.8192, 0.8081, 0.1369], ["Mo", 0.3194, 0.4754, 0.071], ["Te", 0.9854, 0.1405, 0.0043], ["Te", 0.9846, 0.1407, 0.137], ["Mo", 0.4863, 0.8084, 0.0708], ["Te", 0.153, 0.4753, 0.0046], ["Te", 0.1514, 0.4748, 0.1366], ["Mo", 0.485, 0.308, 0.0717], ["Te", 0.1526, 0.9753, 0.0045], ["Te", 0.1516, 0.9749, 0.1368], ["Mo", 0.6522, 0.6412, 0.0709], ["Te", 0.3193, 0.3085, 0.0051], ["Te", 0.318, 0.3082, 0.1372], ["Mo", 0.819, 0.9744, 0.0706], ["Te", 0.4858, 0.6413, 0.0047], ["Te", 0.4863, 0.642, 0.1371], ["Mo", 0.6521, 0.1407, 0.0703], ["Te", 0.3195, 0.8089, 0.0047], ["Te", 0.319, 0.8084, 0.1367], ["Mo", 0.8186, 0.475, 0.0709], ["Te", 0.4854, 0.142, 0.0049], ["Te", 0.4863, 0.1412, 0.1371], ["Mo", 0.9855, 0.8086, 0.0704], ["Te", 0.6495, 0.4723, 0.0057], ["Te", 0.6529, 0.4756, 0.1372], ["Mo", 0.9859, 0.3074, 0.0701], ["Te", 0.6525, 0.9743, 0.0044], ["Te", 0.653, 0.9748, 0.1368], ["O", 0.9984, 0.352, 0.5593], ["O", 0.0898, 0.9418, 0.6951], ["Al", 0.8221, 0.538, 0.3807], ["O", 0.9617, 0.605, 0.4194], ["O", 0.0761, 0.8592, 0.7844], ["Al", 0.9442, 0.8796, 0.8038], ["O", 0.0706, 0.9745, 0.5571], ["O", 0.8694, 0.3522, 0.4554], ["O", 0.3896, 0.4007, 0.6216], ["Al", 0.8794, 0.3197, 0.6035], ["Sc", 0.3399, 0.319, 0.6879], ["O", 0.5463, 0.2216, 0.7655], ["O", 0.0244, 0.0492, 0.8105], ["Al", 0.6361, 0.8728, 0.3451], ["Al", 0.3938, 0.045, 0.6096], ["Al", 0.7891, 0.9559, 0.4446], ["O", 0.2533, 0.776, 0.3527], ["Sc", 0.0719, 0.6627, 0.3573], ["O", 0.0163, 0.6341, 0.7179], ["Al", 0.3569, 0.7602, 0.6208], ["O", 0.7717, 0.6476, 0.3858], ["O", 0.027, 0.0609, 0.6341], ["Al", 0.0409, 0.7545, 0.4498], ["O", 0.5257, 0.1571, 0.5725], ["O", 0.4847, 0.9611, 0.5106], ["Al", 0.3514, 0.714, 0.3744], ["O", 0.1491, 0.1006, 0.4114], ["O", 0.181, 0.2257, 0.5568], ["Sc", 0.8106, 0.5297, 0.7486], ["O", 0.3511, 0.7143, 0.7211], ["Al", 0.5901, 0.1202, 0.5187], ["O", 0.2792, 0.0901, 0.6212], ["Al", 0.0547, 0.7089, 0.7781], ["Sc", 0.613, 0.0445, 0.6491], ["Sc", 0.9113, 0.3462, 0.7072], ["O", 0.4095, 0.3333, 0.8217], ["O", 0.6073, 0.6309, 0.6549], ["O", 0.1816, 0.811, 0.4809], ["Al", 0.9874, 0.3886, 0.4109], ["O", 0.9306, 0.2678, 0.3652], ["O", 0.7335, 0.4796, 0.4901], ["O", 0.6731, 0.4804, 0.3105], ["O", 0.6529, 0.8943, 0.4094], ["O", 0.8287, 0.615, 0.585], ["O", 0.1028, 0.4703, 0.7248], ["Sc", 0.5165, 0.8509, 0.4649], ["O", 0.6982, 0.9031, 0.4991], ["O", 0.5954, 0.0191, 0.7216], ["Al", 0.2071, 0.9904, 0.7498], ["Al", 0.6561, 0.7941, 0.6264], ["O", 0.902, 0.2427, 0.7592], ["O", 0.3529, 0.4892, 0.7205], ["O", 0.7445, 0.2816, 0.3025], ["Al", 0.5579, 0.4987, 0.6156], ["O", 0.48, 0.7311, 0.6399], ["O", 0.6992, 0.389, 0.3972], ["O", 0.417, 0.3141, 0.42], ["O", 0.8771, 0.8828, 0.4285], ["O", 0.9191, 0.6051, 0.8095], ["Sc", 0.0477, 0.1996, 0.3975], ["Al", 0.3155, 0.3772, 0.5619], ["O", 0.484, 0.872, 0.8025], ["Al", 0.7968, 0.611, 0.8445], ["O", 0.482, 0.8499, 0.3447], ["Al", 0.5965, 0.3093, 0.693], ["O", 0.4038, 0.3114, 0.5309], ["Al", 0.0157, 0.177, 0.6701], ["Al", 0.887, 0.0301, 0.2951], ["Al", 0.351, 0.5903, 0.496], ["O", 0.5155, 0.3825, 0.7195], ["O", 0.786, 0.3704, 0.5609], ["O", 0.823, 0.4764, 0.2267], ["O", 0.7457, 0.0259, 0.3196], ["O", 0.8029, 0.6286, 0.6945], ["Al", 0.7258, 0.719, 0.7056], ["O", 0.7558, 0.3738, 0.7132], ["O", 0.0504, 0.8043, 0.6126], ["Al", 0.1725, 0.6307, 0.7125], ["Al", 0.6166, 0.7019, 0.5258], ["O", 0.9731, 0.0311, 0.3466], ["O", 0.8685, 0.9333, 0.2465], ["Sc", 0.3597, 0.4512, 0.3958], ["O", 0.51, 0.4893, 0.3588], ["Al", 0.3517, 0.8191, 0.767], ["O", 0.8467, 0.7703, 0.8462], ["O", 0.3134, 0.0756, 0.4712], ["Sc", 0.5342, 0.3332, 0.3621], ["O", 0.7978, 0.0214, 0.8079], ["O", 0.0944, 0.5138, 0.3719], ["O", 0.5013, 0.145, 0.6728], ["O", 0.906, 0.5483, 0.3263], ["O", 0.2641, 0.1587, 0.7379], ["O", 0.3962, 0.4902, 0.4672], ["O", 0.3001, 0.9665, 0.5528], ["O", 0.6, 0.7448, 0.7326], ["O", 0.0766, 0.3422, 0.4476], ["Al", 0.938, 0.9356, 0.6996], ["O", 0.1654, 0.2957, 0.6842], ["O", 0.3313, 0.5765, 0.348], ["O", 0.8995, 0.1113, 0.4453], ["Al", 0.8205, 0.2003, 0.3175], ["O", 0.0617, 0.8373, 0.3929], ["O", 0.9302, 0.2436, 0.6498], ["O", 0.3587, 0.6832, 0.4395], ["Sc", 0.9305, 0.245, 0.4983], ["O", 0.2645, 0.0531, 0.8168], ["O", 0.6626, 0.7529, 0.3238], ["O", 0.7608, 0.5423, 0.9019], ["O", 0.9262, 0.1856, 0.2728], ["Al", 0.6537, 0.6108, 0.3376], ["Al", 0.6518, 0.2945, 0.5967], ["O", 0.7243, 0.2279, 0.6329], ["O", 0.1327, 0.2866, 0.7849], ["O", 0.2755, 0.7136, 0.5624], ["Al", 0.0191, 0.9551, 0.3906], ["O", 0.2669, 0.4904, 0.5476], ["Sc", 0.1232, 0.5278, 0.5818], ["O", 0.9557, 0.4709, 0.6354], ["Sc", 0.2169, 0.1883, 0.8043], ["Al", 0.3124, 0.1486, 0.4162], ["O", 0.5575, 0.5467, 0.5539], ["O", 0.2025, 0.6566, 0.6472], ["Al", 0.4907, 0.0802, 0.7344], ["O", 0.9106, 0.0888, 0.5456], ["Al", 0.7258, 0.3497, 0.4576], ["Sc", 0.1607, 0.7795, 0.5544], ["O", 0.9492, 0.0755, 0.7203], ["O", 0.406, 0.9277, 0.4274], ["O", 0.0194, 0.5975, 0.5435], ["Al", 0.8501, 0.5256, 0.5382], ["Al", 0.1197, 0.9725, 0.63], ["Sc", 0.3972, 0.9581, 0.361], ["O", 0.918, 0.7407, 0.4894], ["O", 0.8532, 0.8305, 0.7489], ["O", 0.8006, 0.8489, 0.6622], ["O", 0.116, 0.4291, 0.2743], ["O", 0.4239, 0.9258, 0.63], ["O", 0.6782, 0.95, 0.6093], ["Al", 0.7989, 0.7209, 0.4442], ["Al", 0.3398, 0.9486, 0.4845], ["O", 0.7347, 0.7884, 0.5701], ["O", 0.1946, 0.7089, 0.7783], ["O", 0.1961, 0.3368, 0.3602], ["O", 0.6545, 0.6561, 0.4709], ["O", 0.4855, 0.7202, 0.52], ["O", 0.3351, 0.9513, 0.7427], ["Sc", 0.9015, 0.7909, 0.5621], ["O", 0.3973, 0.1296, 0.3648], ["Al", 0.4511, 0.652, 0.7011], ["Al", 0.7482, 0.0037, 0.5508], ["O", 0.7359, 0.1355, 0.5325], ["Sc", 0.5314, 0.4456, 0.4877], ["O", 0.6756, 0.4961, 0.8013], ["Al", 0.5365, 0.3553, 0.7828], ["Al", 0.1767, 0.4576, 0.3338], ["Sc", 0.6331, 0.911, 0.7685], ["Al", 0.1878, 0.396, 0.7354], ["O", 0.5926, 0.2149, 0.4726], ["Al", 0.9579, 0.1436, 0.7801], ["Sc", 0.2761, 0.1251, 0.5385], ["Al", 0.7822, 0.4356, 0.2873], ["Sc", 0.9374, 0.6267, 0.6473], ["Al", 0.0393, 0.0969, 0.5702], ["O", 0.6089, 0.386, 0.6315], ["H", 0.8747, 0.4445, 0.2142], ["H", 0.0059, 0.2651, 0.2683], ["H", 0.8115, 0.8456, 0.2526], ["H", 0.169, 0.4645, 0.246], ["H", 0.2263, 0.9849, 0.8399], ["H", 0.8048, 0.9907, 0.8397], ["H", 0.7972, 0.607, 0.9265], ["H", 0.4352, 0.3964, 0.8469]]}, "structure_after_r2scan": {"lattice_angstrom": [[12.271, 0.0, 0.0], [-6.135, 10.627, 0.0], [0.0, 0.0, 27.156]], "sites_fractional": [["Mo", 0.1265, 0.5903, 0.0643], ["Te", 0.7919, 0.2566, 0.9992], ["Te", 0.793, 0.2562, 0.1307], ["Mo", 0.2926, 0.9233, 0.0651], ["Te", 0.959, 0.5896, 0.9984], ["Te", 0.962, 0.5919, 0.1307], ["Mo", 0.1242, 0.0895, 0.0651], ["Te", 0.7919, 0.757, 1.0], ["Te", 0.7925, 0.7559, 0.1314], ["Mo", 0.2929, 0.4236, 0.065], ["Te", 0.9584, 0.0894, 0.9985], ["Te", 0.9592, 0.0904, 0.132], ["Mo", 0.4598, 0.7564, 0.0651], ["Te", 0.126, 0.4227, 0.9985], ["Te", 0.126, 0.4238, 0.1308], ["Mo", 0.4571, 0.254, 0.0659], ["Te", 0.126, 0.9234, 0.9988], ["Te", 0.1255, 0.9233, 0.1313], ["Mo", 0.6242, 0.5882, 0.0654], ["Te", 0.2921, 0.2558, 0.9991], ["Te", 0.2908, 0.2561, 0.1315], ["Mo", 0.793, 0.9246, 0.0656], ["Te", 0.4596, 0.5896, 0.9987], ["Te", 0.4588, 0.5896, 0.1316], ["Mo", 0.6247, 0.0889, 0.0654], ["Te", 0.2936, 0.7574, 0.9986], ["Te", 0.2924, 0.756, 0.131], ["Mo", 0.7926, 0.4242, 0.0654], ["Te", 0.4589, 0.0895, 0.999], ["Te", 0.4583, 0.0884, 0.132], ["Mo", 0.96, 0.7567, 0.0649], ["Te", 0.6224, 0.4192, 0.9999], ["Te", 0.6243, 0.4221, 0.1317], ["Mo", 0.9597, 0.2557, 0.0649], ["Te", 0.6263, 0.9237, 0.9991], ["Te", 0.6257, 0.9227, 0.1318], ["O", 0.0055, 0.3652, 0.56], ["O", 0.0981, 0.9554, 0.697], ["Al", 0.8241, 0.5466, 0.3786], ["O", 0.9651, 0.614, 0.4188], ["O", 0.0827, 0.8709, 0.7859], ["Al", 0.951, 0.8918, 0.8053], ["O", 0.0777, 0.9865, 0.558], ["O", 0.8763, 0.3635, 0.4565], ["O", 0.396, 0.4111, 0.6228], ["Al", 0.8865, 0.3316, 0.6041], ["Sc", 0.3454, 0.3281, 0.6893], ["O", 0.5543, 0.2367, 0.7657], ["O", 0.0321, 0.0613, 0.8109], ["Al", 0.6398, 0.882, 0.3463], ["Al", 0.4013, 0.0585, 0.6114], ["Al", 0.7941, 0.966, 0.4457], ["O", 0.2572, 0.7853, 0.3544], ["Sc", 0.0758, 0.671, 0.3572], ["O", 0.0226, 0.6457, 0.7201], ["Al", 0.3631, 0.7731, 0.6224], ["O", 0.7773, 0.6583, 0.3868], ["O", 0.0347, 0.0725, 0.6352], ["Al", 0.0471, 0.763, 0.4504], ["O", 0.5343, 0.1688, 0.5746], ["O", 0.4905, 0.9732, 0.5117], ["Al", 0.3554, 0.7237, 0.3759], ["O", 0.1545, 0.1109, 0.4131], ["O", 0.1875, 0.2376, 0.558], ["Sc", 0.82, 0.5447, 0.7499], ["O", 0.3579, 0.7261, 0.7222], ["Al", 0.5967, 0.1319, 0.5204], ["O", 0.2865, 0.1033, 0.6229], ["Al", 0.0618, 0.7206, 0.7808], ["Sc", 0.6203, 0.0581, 0.6501], ["Sc", 0.9185, 0.3595, 0.7073], ["O", 0.4162, 0.3482, 0.8222], ["O", 0.6143, 0.6435, 0.656], ["O", 0.1878, 0.8215, 0.4821], ["Al", 0.994, 0.3995, 0.4117], ["O", 0.9369, 0.2784, 0.3664], ["O", 0.7401, 0.4916, 0.4918], ["O", 0.6828, 0.491, 0.3143], ["O", 0.6572, 0.903, 0.4107], ["O", 0.837, 0.6282, 0.5864], ["O", 0.1107, 0.4833, 0.7255], ["Sc", 0.522, 0.8616, 0.4662], ["O", 0.7038, 0.9162, 0.5004], ["O", 0.6023, 0.0318, 0.7228], ["Al", 0.2143, 0.0031, 0.7524], ["Al", 0.6623, 0.8058, 0.6277], ["O", 0.9105, 0.2547, 0.7585], ["O", 0.3601, 0.5016, 0.7216], ["O", 0.7472, 0.2875, 0.3057], ["Al", 0.564, 0.5104, 0.6173], ["O", 0.4855, 0.7427, 0.6411], ["O", 0.704, 0.4001, 0.3993], ["O", 0.4229, 0.3245, 0.4215], ["O", 0.8827, 0.8929, 0.4305], ["O", 0.9259, 0.6176, 0.8121], ["Sc", 0.0523, 0.2088, 0.3981], ["Al", 0.3227, 0.3889, 0.563], ["O", 0.4924, 0.8824, 0.8034], ["Al", 0.8013, 0.6237, 0.8457], ["O", 0.4859, 0.8593, 0.3461], ["Al", 0.604, 0.3227, 0.6948], ["O", 0.4097, 0.322, 0.5319], ["Al", 0.0221, 0.1884, 0.6714], ["Al", 0.891, 0.0361, 0.2961], ["Al", 0.3566, 0.6009, 0.497], ["O", 0.5217, 0.3957, 0.7202], ["O", 0.7941, 0.3844, 0.5626], ["O", 0.8075, 0.4649, 0.2256], ["O", 0.7513, 0.034, 0.3214], ["O", 0.8107, 0.6419, 0.6951], ["Al", 0.733, 0.7312, 0.7067], ["O", 0.7643, 0.3892, 0.7142], ["O", 0.057, 0.8175, 0.6141], ["Al", 0.1794, 0.644, 0.7141], ["Al", 0.6217, 0.7111, 0.527], ["O", 0.9786, 0.0402, 0.348], ["O", 0.8749, 0.9375, 0.2488], ["Sc", 0.3653, 0.4614, 0.3973], ["O", 0.5158, 0.4989, 0.3601], ["Al", 0.3597, 0.8313, 0.7682], ["O", 0.8534, 0.7832, 0.8475], ["O", 0.3193, 0.0866, 0.4725], ["Sc", 0.54, 0.3435, 0.3633], ["O", 0.8064, 0.0367, 0.8091], ["O", 0.1015, 0.5242, 0.3729], ["O", 0.5086, 0.1579, 0.6741], ["O", 0.912, 0.5568, 0.3249], ["O", 0.2719, 0.1715, 0.7402], ["O", 0.4036, 0.5017, 0.4687], ["O", 0.3069, 0.9792, 0.5544], ["O", 0.6077, 0.7588, 0.7333], ["O", 0.0827, 0.3526, 0.4487], ["Al", 0.9452, 0.9469, 0.7008], ["O", 0.1716, 0.3066, 0.6858], ["O", 0.3375, 0.5869, 0.3497], ["O", 0.9039, 0.1216, 0.4462], ["Al", 0.8262, 0.2079, 0.3188], ["O", 0.0669, 0.8472, 0.3941], ["O", 0.9379, 0.2551, 0.65], ["O", 0.3622, 0.6931, 0.4411], ["Sc", 0.9379, 0.2562, 0.4991], ["O", 0.2711, 0.0657, 0.8186], ["O", 0.6663, 0.7623, 0.3252], ["O", 0.7511, 0.5487, 0.9013], ["O", 0.9316, 0.1923, 0.2746], ["Al", 0.659, 0.6214, 0.339], ["Al", 0.6598, 0.3079, 0.5984], ["O", 0.7327, 0.2422, 0.635], ["O", 0.1396, 0.2986, 0.7857], ["O", 0.2826, 0.7259, 0.5638], ["Al", 0.0244, 0.9648, 0.3923], ["O", 0.2738, 0.5018, 0.5487], ["Sc", 0.1301, 0.5402, 0.583], ["O", 0.9642, 0.4829, 0.6365], ["Sc", 0.2238, 0.2019, 0.8068], ["Al", 0.318, 0.1592, 0.4174], ["O", 0.5637, 0.5567, 0.5553], ["O", 0.2076, 0.6723, 0.6487], ["Al", 0.4982, 0.0936, 0.7357], ["O", 0.9172, 0.0996, 0.5467], ["Al", 0.7333, 0.3623, 0.459], ["Sc", 0.168, 0.7922, 0.5559], ["O", 0.9551, 0.0864, 0.7211], ["O", 0.4112, 0.9371, 0.4283], ["O", 0.0266, 0.6103, 0.5451], ["Al", 0.8574, 0.5388, 0.5394], ["Al", 0.1272, 0.9853, 0.6318], ["Sc", 0.4012, 0.9674, 0.3618], ["O", 0.925, 0.7502, 0.4907], ["O", 0.8599, 0.8425, 0.7501], ["O", 0.8086, 0.8609, 0.663], ["O", 0.122, 0.4352, 0.2756], ["O", 0.4306, 0.9385, 0.6315], ["O", 0.6845, 0.9617, 0.6108], ["Al", 0.8055, 0.7304, 0.4454], ["Al", 0.3458, 0.9595, 0.4852], ["O", 0.7398, 0.7992, 0.571], ["O", 0.2023, 0.7217, 0.7796], ["O", 0.2017, 0.3468, 0.3616], ["O", 0.6612, 0.6671, 0.4722], ["O", 0.4915, 0.7302, 0.5209], ["O", 0.3434, 0.9644, 0.7446], ["Sc", 0.9075, 0.8034, 0.5634], ["O", 0.403, 0.1396, 0.3665], ["Al", 0.458, 0.6641, 0.7024], ["Al", 0.7549, 0.0158, 0.5522], ["O", 0.7428, 0.1483, 0.5349], ["Sc", 0.5381, 0.4552, 0.4887], ["O", 0.6829, 0.5116, 0.8005], ["Al", 0.5433, 0.37, 0.7836], ["Al", 0.1839, 0.4678, 0.3345], ["Sc", 0.6421, 0.9245, 0.7696], ["Al", 0.1954, 0.4088, 0.7366], ["O", 0.6002, 0.228, 0.4747], ["Al", 0.9658, 0.1559, 0.7808], ["Sc", 0.2817, 0.136, 0.5396], ["Al", 0.7857, 0.44, 0.2876], ["Sc", 0.9455, 0.6388, 0.6486], ["Al", 0.0461, 0.1086, 0.5713], ["O", 0.6164, 0.3991, 0.6329], ["H", 0.8121, 0.3988, 0.2083], ["H", 0.0111, 0.2711, 0.2691], ["H", 0.8114, 0.8508, 0.2526], ["H", 0.1672, 0.4698, 0.2456], ["H", 0.2361, 0.0003, 0.8429], ["H", 0.812, 0.0099, 0.8419], ["H", 0.7685, 0.6093, 0.927], ["H", 0.4403, 0.4129, 0.8468]]}, "definitions": "The barrier for holes is the channel's valence edge less the insulator's, and that for electrons is the insulator's conduction edge less the channel's. By our own rule, the glass's valence edge passes over one filled level for every 20 anions, which in oxides usually puts it 0.2 to 0.7 eV under the highest, and with nitrogen can put it further. Its conduction edge passes over up to as many empty levels that are spread over fewer than ten atoms.", "run_times": ["r²SCAN and HSE06 on the channel in our DFT code, 2 runs (3 to 12 atoms): 17 to 235 s each on 16 vCPUs (AMD EPYC, Intel Xeon).", "melt, quench and vibrations of the glass with PET-MAD, 6 runs (115 atoms): 1,125 to 2,298 s each on 4 vCPUs (AMD EPYC, Intel Xeon).", "r²SCAN relaxation of the glass in our DFT code, 6 runs (115 atoms): 76 to 217 s each on 16 vCPUs (AMD EPYC, Intel Xeon).", "levels of the glass in our DFT code, once with HSE06 and twice with dielectric-dependent PBE0, 6 runs (115 atoms): 185 to 466 s each on 16 vCPUs (AMD EPYC, Intel Xeon).", "melt and quench of the film with PET-MAD, 16 runs (172 atoms): 2,615 to 3,579 s each on 4 vCPUs (AMD EPYC).", "relaxation of the sheet on the film with PET-MAD and D3, 16 runs (208 atoms): 387 to 1,013 s each on 4 vCPUs (AMD EPYC, Intel Xeon).", "r²SCAN+rVV10 relaxation of the stack in our DFT code, 16 runs (208 atoms): 104 to 449 s each on 16 vCPUs (AMD EPYC, Intel Xeon)."]}